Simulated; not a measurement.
{"formula": "ScPd6Ga", "space_group": "Cmmm", "property": "electric field gradients and quadrupole couplings", "method": {"name": "r²SCAN", "program": "our DFT code", "known_error": "In our tests on 74 crystals, 83 quadrupole couplings of various elements lay typically 10% from the measured ones, and within 25% four times in five, though small ones can be far off."}, "notes": ["The gradients are for atoms at rest. Vzz is the tensor's principal value of largest size. A coupling is the size of eQVzz/h, for the isotope's tabulated quadrupole moment Q (Stone, IAEA, INDC(NDS)-0833, 2021). A site's number counts its element's sites in the structure's order."], "caution": "Some of these results are doubtful; see the notes after them.", "structure": {"cell": {"a": 7.684, "b": 8.044, "c": 3.934}, "sites": [["Sc", "2a", 0, 0, 0], ["Pd", "4e", 0.25, 0.25, 0], ["Pd", "4h", 0.2709, 0, 0.5], ["Pd", "4j", 0, 0.2388, 0.5], ["Ga", "2b", 0.5, 0, 0]], "relaxed_in": "r²SCAN", "starting_structure": "a calculated one from the Alexandria database"}, "values": {"sites": {"Sc": {"Vzz_1e21_V_per_m2": -1.22, "asymmetry": 0.78, "isotope": "45Sc", "quadrupole_coupling_size_MHz": 6.5, "highest_NQR_line_MHz": 1.3}, "Pd1": {"Vzz_1e21_V_per_m2": 9.42, "asymmetry": 0.66, "isotope": "105Pd", "quadrupole_coupling_size_MHz": 150, "highest_NQR_line_MHz": 42.1}, "Pd2": {"Vzz_1e21_V_per_m2": -7.22, "asymmetry": 0.01, "isotope": "105Pd", "quadrupole_coupling_size_MHz": 115, "highest_NQR_line_MHz": 34.6}, "Pd3": {"Vzz_1e21_V_per_m2": -7.16, "asymmetry": 0.4, "isotope": "105Pd", "quadrupole_coupling_size_MHz": 114, "highest_NQR_line_MHz": 33.3}, "Ga": {"Vzz_1e21_V_per_m2": 2.17, "asymmetry": 0.95, "Vzz_axis": "along b", "isotope": "69Ga", "quadrupole_coupling_size_MHz": 8.96, "highest_NQR_line_MHz": 5.11}}}, "ground_state": {"method": "r²SCAN", "program": "our DFT code", "energy_above_hull_meV_per_atom": 21, "magnetic_order": "none"}, "notes_on_the_results": {"notes": ["By Löwdin's projections, Ga's p orbital along the axis of Vzz holds 0.70 electrons, and the two across it 0.70 each on average. These counts move charge from anions to cations, so they compare only between sites with like neighbours, and to about 0.03 electron. In our tests an imbalance of under 0.2 electron followed the gradient poorly.", "The gradient at Pd1, Pd2 and Pd3 is what is left of large parts that cancel. In our repeats of gradients over 0.3 × 10²¹ V/m² that passed our other checks, our DFT code's and VASP's sizes differed by over a quarter at 3 of 36 sites of Pd and 12 of 55 of Pt.", "At Sc, Pd1, Pd2 and Pd3, a coarser mesh of k-points may change the gradient by up to a quarter, or by 0.04 × 10²¹ V/m² where it is small.", "Where the asymmetry is near 1, Vzz's sign and axis say little."]}, "run_times": {"this_property": ["Our DFT code, r²SCAN single point with electric field gradients, 2 runs (8 atoms): 14 s (1,584 k-points) and 33 s (3,388 k-points) on 16 vCPUs (AMD EPYC).", "Our DFT code, r²SCAN single point (8 atoms, 792 k-points): 39 s on 4 vCPUs (AMD EPYC).", "Together these used 15 vCPU-minutes."]}}